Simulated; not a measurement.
{"formula": "LaOF", "space_group": "R-3m", "property": "point defect", "of": {"defect": "O on F's site"}, "method": {"name": "r²SCAN supercell at one k-point, searched from several starting structures in PBEsol, relaxed in VASP, given its energies by single points in our DFT code, corrected for its size, and set against HSE06's band edges", "program": "VASP 6.6.1 for the supercells' structures, with our DFT code for their energies, our DFT code for the band edges and the permittivity, and pydefect 0.10.1 for the correction", "known_error": "This sort of defect wasn't checked systematically, but donors' levels deeper than 0.1 eV were 0.4 eV from measured ones on average, and anion vacancies' 0.6 eV, and localised holes were up to 0.8 eV too deep; formation energies were 0.5 eV off for Schottky and Frenkel pairs, nearly all in halides, and a like calculation of neutral oxygen vacancies was 0.8 eV off. All those tests but the oxygen vacancies' had VASP's energies for the supercells, and not our DFT code's. The cells weren't relaxed again in our DFT code, which would usually change the energies only slightly. A capture's relaxation and emission peak are more sensitive to that."}, "notes": ["Charges from +1 to −1 were calculated, in a supercell of 66 atoms whose images lie 10.7 Å apart. There, at one mean-value k-point, away from Γ, VASP relaxed nine defect structures with PBEsol, and then, with r²SCAN, the best at each charge that the defect held. A relaxation stops, often at its first step in the second functional, once it is predicted to gain under 4 meV more in the first or 8 meV in the second, and that gain is counted. One that runs out of steps may have up to 50 meV left. The size correction (after Kumagai and Oba) uses a static permittivity of 12.7 to 14.7 by axis.", "The remaining notes are on the crystal's structure and ground state.", "The gap in r²SCAN is typically 20 to 30% too narrow, by our tests."], "caution": "Some of these results are doubtful; see the notes after them.", "structure": {"cell": {"a": 4.049, "c": 20.224}, "sites": [["La", "6c", 0, 0, 0.2419], ["O", "6c", 0, 0, 0.1228], ["F", "6c", 0, 0, 0.3706]], "relaxed_in": "r²SCAN", "starting_structure": "a calculated one from the Materials Project"}, "values": {"host_band_gap_eV": 5.85, "stable_charges": null, "transition_levels": [{"charges": "0/-1", "above_valence_band_eV": 1.22, "below_conduction_band_eV": 4.63, "kind": "hole localised at the defect"}], "formation_energy_with_fermi_level_at_valence_band_top_eV": {"0": 0.94, "-1": 2.17}, "formation_energy_with_fermi_level_in_mid_gap_eV": -0.76, "growth_for_these_energies": {"favours_the_defect": "most", "chemical_potentials_from_elements_at_0_K_eV": {"O": -1.1, "F": -3.82}, "in_equilibrium_with": ["O₂ gas at 1000 K and 1 bar", "solid La₂O₃ from the Materials Project"]}, "opposite_growth": {"chemical_potentials_from_elements_at_0_K_eV": {"O": -6.46, "F": -6.01}, "in_equilibrium_with": ["elemental La", "solid LaF₃ from the Materials Project"], "adds_to_formation_energy_eV": 3.17}, "unpaired_electrons": {"0": 1, "-1": 0}, "capture_of_a_carrier": {"charge_before": 0, "captures": "electron", "zero_phonon_line_eV": 4.63, "relaxation_energy_eV": 1.32, "mean_phonon_energy_meV": 40, "huang_rhys_factor": 33.5, "classical_barrier_to_nonradiative_capture_eV": 2.07, "emission_peak_if_radiative_eV": 3.31, "emission_width_at_300_K_eV": 0.67}}, "ground_state": {"method": "r²SCAN", "program": "our DFT code", "energy_above_hull_meV_per_atom": 0, "magnetic_order": "none"}, "notes_on_the_results": {"notes": ["Aligned by the mean electrostatic potential, HSE06's valence-band top lies 0.66 eV below r²SCAN's, and its conduction-band bottom 0.50 eV above r²SCAN's, whose gap is 4.69 eV with the supercell's settings. Unless it is said below, a deep level stays put while those edges move, so its depth changes by that edge's shift.", "The formation energies and levels are from single points in our DFT code with r²SCAN, at the same k-point, on the structures that VASP relaxed: the perfect cell's and the defect's at charges of +1 and −1, and also as the trapped hole distorts it. The elements' energies are our DFT code's too, as the chemical potentials are. The structures, the spins, the orbitals that decide which states count and the relaxation that follows a capture are VASP's. So are r²SCAN's own gap and band edges above, and the energy by which the perfect crystal traps a carrier, which therefore compares only roughly with the energies here.", "At the level (0/−1) the hole is localised on a single O (one with 4 La neighbours). Its energy is taken from the orbital that it empties, in the distorted cell with that orbital filled, since r²SCAN would spread it out, and moves with the valence-band top from r²SCAN to HSE06. It isn't known whether the defect can turn positive, since no starting structure put a second hole into the first one's distortion.", "At a charge of −1, it has 4 La at 2.43 to 2.49 Å, 3 F at 2.87 Å and 3 O at 2.94 Å, where F had 4 La at 2.59 Å, 3 F at 2.78 Å and 3 O at 2.91 Å. At a charge of 0 the defect has the localised hole. 73% of its orbital is on one O, with 9% on another O nearby. The first O's 4 bonds to La, of 2.43 to 2.49 Å, lengthen by between 0.10 and 0.18 Å.", "At a charge of 0 the defect can capture an electron from the conduction-band bottom, which frees 4.63 eV. The atoms then move, by 3.7 amu^½ Å in mass-weighted distance, and give 1.32 eV to phonons, so the emission peaks at 3.31 eV. Of that relaxation, 0.44 eV is the correction for the cell's size, mostly for the ions' polarisation beyond it. The motion and its forces are only those within the cell. By the forces that set off that motion, the phonons' mean energy is 40 meV, and so the Huang–Rhys factor is 33. That makes the band 0.54 eV wide at half its height in the cold, and 0.67 eV at 300 K. The two states' parabolas cross 2.1 eV up, which is the classical barrier to capture without light. Any error in HSE06's gap passes into these energies. Stiff modes rule the phonons' mean energy, so the Huang–Rhys factor is a lower bound. In our tests in GaN, this method's emission peaks were 0.15 to 0.9 eV too low.", "Much of the conduction-band bottom lies on La, whose 4f levels r²SCAN misplaces, so the defect's levels are less sure than usual.", "By this method a hole also traps itself in the perfect crystal, by 0.61 eV, so no more than the rest of its depth binds it to the defect.", "F₂ and O₂ are taken as no richer than at 1000 K and 1 bar, and all else is at 0 K. With the Fermi level less than 3.68 eV below the conduction-band bottom its energy is below zero, so it would form until it had pushed the Fermi level back.", "Only the nearest neighbours are listed, so longer bonds may be left out. HSE06 often makes so wide a gap too narrow, by a few tenths of an eV or, in the widest, by over 2 eV, so levels may lie further from one edge or both than is given, and one just inside the true gap may be missed. The edges' error also passes into the formation energies of charged states, and of those with a shallow or localised carrier.", "At a charge of +1 this O may be lower if it bonds to a chalcogen atom of the host's, which the search didn't try at that charge. So the values that this is likeliest to change aren't given, and the others are for the structures that were found."]}, "run_times": {"this_property": ["Our DFT code, r²SCAN single point (6 atoms, 108 k-points): 5 s on 4 vCPUs (AMD EPYC).", "Our DFT code, HSE06 single point with band energies (6 atoms, 64 k-points, bands at 1 k-point): 16 s on 16 vCPUs (AMD EPYC).", "Our DFT code, r²SCAN single point with band energies (6 atoms, 196 k-points, bands at 4 k-points): 5 s on 4 vCPUs (AMD EPYC).", "Our DFT code, r²SCAN DFPT Γ-point phonons, permittivity and Born charges with their ground state (6 atoms, 108 k-points, further k-points of its own for the field's response): 23 s on 4 vCPUs (AMD EPYC).", "pydefect, finite-size charge corrections, 15 runs: 2 s each on 4 vCPUs (AMD EPYC), summing to 30 s.", "Our DFT code, r²SCAN single point, 4 runs (66 atoms, 1 k-point): from 10 s to 58 s (charged cell) on 4 vCPUs (Intel Xeon), summing to 2.6 min.", "Our DFT code, r²SCAN single point with band energies (6 atoms, 196 k-points, bands at 21 k-points): 11 s on 4 vCPUs (Intel Xeon).", "Its runs, timed or not, include those on the perfect crystal, and any on an element, but not those behind its hull of competing phases."]}}